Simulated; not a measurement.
{"series": "B crossing amorphous mononitrides", "what_changes": "the metal", "about": "These values are gathered from the members' own records, and the series may have further members that aren't given here. A pair of members is compared in the methods that have both. The methods disagree on it if two put it in opposite orders, each by more than any stated margin, and it's otherwise too close to tell if one is within that margin. Signs are counted likewise. A percentage is null where the mean size is within the margin. Agreement between methods doesn't show that they're right.", "quantities": [{"quantity": "the solution energy at a cell's lowest site, from the element's gas (or diamond, or α-boron), in eV", "methods_and_checks": ["Plane-wave PAW DFT in VASP 6.6.1, as means over periodic cells of 100 to 120 atoms that learned potentials quenched. The learned potential PET-MAD-S 1.6 mapped the guest's sites and hops. r²SCAN chose among them, and relaxed the lowest site and the highest saddle. PBEsol and RPBE are single points on those structures, scaled to their own volumes of the host, and may themselves prefer others. No value includes vibrations, and the search can miss a lower site or chain. Between the cells of one glass, the activation energy of diffusion has a standard deviation of about 15%. The solution energy's is 0.06 eV for H in alloys and 0.2 eV in nitrides and carbides (of a typical 0.4 eV), 0.2 to 0.3 eV for N, O and F (about 10%), 0.3 to 0.4 eV for B, C and Cl (35 to 50%), and 0.2, 0.45 and 0.7 eV for He, S and Ar (about 20%). Br's is 0.7 eV, as large as its typical value. A smaller difference between two hosts may be chance. This sort of case hasn't been checked against measurements. For H in metallic glasses, the same calculation mostly gave barriers that were too high, by 30 to 80%, and too low a D."], "members": [{"member": "amorphous TiN", "note": "Its record lists doubts.", "r²SCAN": -0.28, "PBEsol": -0.33, "RPBE": -0.1}, {"member": "amorphous MoN", "note": "Its record lists doubts.", "r²SCAN": -0.74, "PBEsol": -0.81, "RPBE": -0.59}, {"member": "amorphous TaN", "note": "Its record lists doubts.", "r²SCAN": -0.69, "PBEsol": -0.6, "RPBE": -0.64}, {"member": "amorphous WN", "note": "Its record lists doubts.", "r²SCAN": -1.13, "PBEsol": -1.19, "RPBE": -1.01}], "agreement": {"margin": 0.05, "all methods": {"on_each_member's_sign": {"agree": 4, "disagree": 0}, "on_each_pair's_order": {"agree": 5, "disagree": 0, "too_close_to_tell": 1}}, "PBEsol against r²SCAN": {"on_each_member's_sign": {"agree": 4, "disagree": 0}, "on_each_pair's_order": {"agree": 5, "disagree": 0, "too_close_to_tell": 1}, "mean_difference": -0.0225, "mean_absolute_difference_as_percent_of_the_mean_size": 9.5, "mean_absolute_difference_in_changes_between_members_as_percent_of_their_mean_size": 18.8}, "RPBE against r²SCAN": {"on_each_member's_sign": {"agree": 4, "disagree": 0}, "on_each_pair's_order": {"agree": 5, "disagree": 0, "too_close_to_tell": 1}, "mean_difference": 0.125, "mean_absolute_difference_as_percent_of_the_mean_size": 17.6, "mean_absolute_difference_in_changes_between_members_as_percent_of_their_mean_size": 16.2}}}, {"quantity": "the activation energy of permeation: the highest saddle on the lowest endless chain, from the element's gas (or diamond, or α-boron), in eV", "methods_and_checks": ["Plane-wave PAW DFT in VASP 6.6.1, as means over periodic cells of 100 to 120 atoms that learned potentials quenched. The learned potential PET-MAD-S 1.6 mapped the guest's sites and hops. r²SCAN chose among them, and relaxed the lowest site and the highest saddle. PBEsol and RPBE are single points on those structures, scaled to their own volumes of the host, and may themselves prefer others. No value includes vibrations, and the search can miss a lower site or chain. Between the cells of one glass, the activation energy of diffusion has a standard deviation of about 15%. The solution energy's is 0.06 eV for H in alloys and 0.2 eV in nitrides and carbides (of a typical 0.4 eV), 0.2 to 0.3 eV for N, O and F (about 10%), 0.3 to 0.4 eV for B, C and Cl (35 to 50%), and 0.2, 0.45 and 0.7 eV for He, S and Ar (about 20%). Br's is 0.7 eV, as large as its typical value. A smaller difference between two hosts may be chance. This sort of case hasn't been checked against measurements. For H in metallic glasses, the same calculation mostly gave barriers that were too high, by 30 to 80%, and too low a D."], "members": [{"member": "amorphous TiN", "note": "Its record lists doubts.", "r²SCAN": 2.35, "PBEsol": 2.13, "RPBE": 2.22}, {"member": "amorphous MoN", "note": "Its record lists doubts.", "r²SCAN": 1.98, "PBEsol": 1.85, "RPBE": 1.91}, {"member": "amorphous TaN", "note": "Its record lists doubts.", "r²SCAN": 2.69, "PBEsol": 2.53, "RPBE": 2.42}, {"member": "amorphous WN", "note": "Its record lists doubts.", "r²SCAN": 2.14, "PBEsol": 1.88, "RPBE": 1.98}], "agreement": {"margin": 0.05, "all methods": {"on_each_member's_sign": {"agree": 4, "disagree": 0}, "on_each_pair's_order": {"agree": 5, "disagree": 0, "too_close_to_tell": 1}}, "PBEsol against r²SCAN": {"on_each_member's_sign": {"agree": 4, "disagree": 0}, "on_each_pair's_order": {"agree": 5, "disagree": 0, "too_close_to_tell": 1}, "mean_difference": -0.193, "mean_absolute_difference_as_percent_of_the_mean_size": 8.4, "mean_absolute_difference_in_changes_between_members_as_percent_of_their_mean_size": 19.2}, "RPBE against r²SCAN": {"on_each_member's_sign": {"agree": 4, "disagree": 0}, "on_each_pair's_order": {"agree": 6, "disagree": 0}, "mean_difference": -0.158, "mean_absolute_difference_as_percent_of_the_mean_size": 6.9, "mean_absolute_difference_in_changes_between_members_as_percent_of_their_mean_size": 26.9}}}, {"quantity": "the activation energy of diffusion: the highest saddle on the lowest endless chain, over the lowest site, in eV", "methods_and_checks": ["Plane-wave PAW DFT in VASP 6.6.1, as means over periodic cells of 100 to 120 atoms that learned potentials quenched. The learned potential PET-MAD-S 1.6 mapped the guest's sites and hops. r²SCAN chose among them, and relaxed the lowest site and the highest saddle. PBEsol and RPBE are single points on those structures, scaled to their own volumes of the host, and may themselves prefer others. No value includes vibrations, and the search can miss a lower site or chain. Between the cells of one glass, the activation energy of diffusion has a standard deviation of about 15%. The solution energy's is 0.06 eV for H in alloys and 0.2 eV in nitrides and carbides (of a typical 0.4 eV), 0.2 to 0.3 eV for N, O and F (about 10%), 0.3 to 0.4 eV for B, C and Cl (35 to 50%), and 0.2, 0.45 and 0.7 eV for He, S and Ar (about 20%). Br's is 0.7 eV, as large as its typical value. A smaller difference between two hosts may be chance. This sort of case hasn't been checked against measurements. For H in metallic glasses, the same calculation mostly gave barriers that were too high, by 30 to 80%, and too low a D."], "members": [{"member": "amorphous TiN", "note": "Its record lists doubts.", "r²SCAN": 2.63, "PBEsol": 2.46, "RPBE": 2.32}, {"member": "amorphous MoN", "note": "Its record lists doubts.", "r²SCAN": 2.72, "PBEsol": 2.67, "RPBE": 2.5}, {"member": "amorphous TaN", "note": "Its record lists doubts.", "r²SCAN": 3.38, "PBEsol": 3.13, "RPBE": 3.06}, {"member": "amorphous WN", "note": "Its record lists doubts.", "r²SCAN": 3.28, "PBEsol": 3.07, "RPBE": 2.99}], "agreement": {"margin": 0.05, "all methods": {"on_each_member's_sign": {"agree": 4, "disagree": 0}, "on_each_pair's_order": {"agree": 6, "disagree": 0}}, "PBEsol against r²SCAN": {"on_each_member's_sign": {"agree": 4, "disagree": 0}, "on_each_pair's_order": {"agree": 6, "disagree": 0}, "mean_difference": -0.17, "mean_absolute_difference_as_percent_of_the_mean_size": 5.7, "mean_absolute_difference_in_changes_between_members_as_percent_of_their_mean_size": 22.8}, "RPBE against r²SCAN": {"on_each_member's_sign": {"agree": 4, "disagree": 0}, "on_each_pair's_order": {"agree": 6, "disagree": 0}, "mean_difference": -0.285, "mean_absolute_difference_as_percent_of_the_mean_size": 9.5, "mean_absolute_difference_in_changes_between_members_as_percent_of_their_mean_size": 11.4}}}]}